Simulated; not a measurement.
{"subject": "Diffusion of one Mg adatom at a close-packed step of Ir(100)", "series": ["Adatoms at a close-packed step of Ir(100), in which the adatom changes", "Mg adatoms at a close-packed step of metals' fcc (100) faces, in which the substrate's metal changes"], "substrate": "The cell has Ir₈₀ and one adatom, in 10.84 × 12.42 Å at 84°, and is 23.5 Å high. It was cut from the fcc crystal (a = 3.834 Å in r²SCAN+rVV10), with close-packed rows along x, and its lowest 40 atoms are held. The slab is the vicinal (9 1 1) face, whose straight steps have no kinks and lie only four or five rows apart. The clean slab was relaxed in each semilocal method, also from one random shake, which found nothing lower by over 0.02 eV. No other reconstruction was tried, whatever the real face does.", "method": {"r²SCAN+rVV10": "Plane-wave PAW in the DFT code, with a cutoff of 570 eV (the middle of a smooth one), 3 × 3 k-points centred on Γ, Gaussian smearing of 0.15 eV extrapolated to zero, and a dipole correction. Sites and saddles were run without spin, unless a test of each found a lower magnetic state. Each site and saddle is converged to 0.03 eV/Å on DFT's own forces, and each saddle's DFT curvature along its path is negative or nearly zero, unless a doubt says otherwise. Forces had an SCF tolerance of 1e-6 eV an atom, which is looser than the default. Each energy had the default, and the program's search for lower electronic states.", "PBEsol": "Converged in the same way at its own lattice constant (-0.1%), with a cutoff of 420 eV. Its points began at r²SCAN+rVV10's, and it had no search of its own for other sites or paths.", "RPBE": "Converged in the same way at its own lattice constant (+1.4%), with a cutoff of 420 eV. Its points began at r²SCAN+rVV10's, and it had no search of its own for other sites or paths.", "search": "The learned potential PET-MAD-S v1.6.0 and then PET-OMAD-S v1.0.0, corrected to this case's 31 r²SCAN+rVV10 points, proposed the structures. From 23 unlike places it found 4 sites and traced 6 paths between sites, and 1 exchange with one surface atom, of which DFT followed the lowest if it came within about 0.6 eV of the hops. Every energy here is DFT's, but which sites a saddle joins, and the stability of each point in other directions, rest on that corrected potential. An exchange that DFT didn't follow can still end far below the adatom's lowest site.", "left_out": "The energies have no zero-point or thermal part, and no spin–orbit coupling. The cell is neutral, and the surface has no defects but those named."}, "known_errors": ["Against 5 measured barriers along steps, r²SCAN+rVV10's median error is 35% (0.27 eV), and against 10 measured Ehrlich–Schwoebel barriers it is 0.15 eV (120% of their mean size), with 0.68 eV the worst. PBEsol's are 39% and 136%, and RPBE's 30% and 98%. Always guessing the median measured value would err by 18% and 0.05 eV (44%), so both miss our marks. It was noticed afterwards that one measured descent probably counts from a trap at the step's brink. Counted so, r²SCAN+rVV10's median error falls to 0.10 eV (85%), which still misses. Real steps have kinks, at which descent can be easier. On flat faces, mostly of metals, r²SCAN+rVV10's barriers have a median error of 26% against 87 measurements, which misses our mark of 20%.", "Against 26 measured adsorption energies of metal atoms, nearly all on metals, r²SCAN+rVV10's median error is 26% (0.53 eV; always guessing the measured median gives 15%), and it binds too strongly in 21. That misses our mark of 10%.", "A harder search from other starts, begun on another potential, was made for 7 random cases of this sort (1 slower one had not ended, and may do worse). It changed none of 27 barriers by over 0.03 eV, and 1 more had a value in only one of the searches. Rearranged structures are only met by chance, and it met one over 0.1 eV below the usual search's lowest in none of those cases.", "In 4 random cases at steps, one more layer with a finer k-mesh and more vacuum changed barriers by a mean of 0.02 eV (4% of their mean size) and at most 0.05 eV, and adsorption energies by a mean of 0.01 eV (1% or less of their mean size) and at most 0.01 eV. It changed one case's Ehrlich–Schwoebel barriers by more, from +0.09 to -0.06 eV by a hop, and from -0.07 to -0.16 by exchange. Wider terraces weren't tried. "], "meanings": "An adsorption energy is from the clean slab and the free atom, and is negative where the atom binds. The terrace's hop runs along the step, between the first and second rows behind the edge's own. A barrier for descending counts from the lowest site at the brink, or from the terrace's if the brink has none. An Ehrlich–Schwoebel barrier is the descent's saddle less that of the terrace's hop. In an exchange the adatom takes the place of an atom of the edge, and pushes it out to the step's foot. Exchange on the terrace and along the foot isn't covered, though on some (100) faces it is the terrace's easier move.", "energies_eV": {"barrier for hopping on the terrace": {"r²SCAN+rVV10": 0.656, "PBEsol": 0.625, "RPBE": 0.593}, "barrier for hopping along the step's foot": {"r²SCAN+rVV10": 0.438, "PBEsol": 0.415, "RPBE": 0.399}, "barrier for descending by a hop": {"r²SCAN+rVV10": 1.037, "PBEsol": 0.986, "RPBE": 0.9}, "Ehrlich–Schwoebel barrier, by a hop": {"r²SCAN+rVV10": 0.461, "PBEsol": 0.418, "RPBE": 0.359}, "energy at the step's foot, from the terrace": {"r²SCAN+rVV10": -0.312, "PBEsol": -0.327, "RPBE": -0.28}, "adsorption energy at the step's foot": {"r²SCAN+rVV10": -4.208, "PBEsol": -3.975, "RPBE": -3.261}}, "agreement_between_methods": ["The barrier for hopping along the step's foot spans 0.039 eV among these 3 methods, or 9% of their mean size.", "The adsorption energy at the step's foot spans 0.947 eV among these 3 methods, or 25% of their mean size.", "They agree on the sign of each energy that more than one of them gives."], "rates_per_second": {"about": "At 25, 100, 250 and 400 °C, for crossing one copy of that saddle from the site that its barrier counts from, by transition-state theory with no tunnelling or recrossing. Every method takes r²SCAN+rVV10's prefactors, which treat the adatom alone, on a held slab, as a quantum harmonic oscillator. The prefactors haven't been checked against measurements, and an error of 0.1 eV in a barrier changes a rate 49-fold at 25 °C and 5.6-fold at 400 °C.", "hopping on the terrace": {"prefactor": "5.4e12, 5.3e12, 5.3e12, 5.3e12 (from vibrations of 5.4, 5.4 and 8.8 THz at the site, and 5.2 and 9.5 THz across the saddle)", "r²SCAN+rVV10": "4.4e1, 7.3e3, 2.5e6, 6.5e7", "PBEsol": "1.5e2, 1.9e4, 5.0e6, 1.1e8", "RPBE": "5.1e2, 5.2e4, 1.0e7, 1.9e8", "fastest_over_slowest": "12, 7.1, 4, 3"}, "hopping along the step's foot": {"prefactor": "5.5e12, 5.4e12, 5.4e12, 5.4e12 (from vibrations of 4.7, 6.1 and 8.2 THz at the site, and 4.9 and 9.0 THz across the saddle)", "r²SCAN+rVV10": "2.2e5, 6.6e6, 3.3e8, 2.8e9", "PBEsol": "5.3e5, 1.3e7, 5.4e8, 4.2e9", "RPBE": "9.9e5, 2.2e7, 7.7e8, 5.5e9", "fastest_over_slowest": "4.6, 3.4, 2.4, 2"}, "descending by a hop": {"prefactor": "6.1e12, 6.0e12, 5.9e12, 5.9e12 (from vibrations of 5.3, 5.3 and 8.8 THz at the site, and 4.8 and 8.9 THz across the saddle)", "r²SCAN+rVV10": "1.8e-5, 5.9e-2, 6.1e2, 1.0e5", "PBEsol": "1.3e-4, 2.9e-1, 1.9e3, 2.4e5", "RPBE": "3.7e-3, 4.2e0, 1.3e4, 1.1e6", "fastest_over_slowest": "2.1e2, 71, 21, 11"}}, "sites_and_saddles_in_r²SCAN+rVV10": {"terrace site": {"nearest_neighbours_A": "2 Ir at 2.67, 2 Ir at 2.68", "distance_beyond_the_edge's_row_A": -4.03, "height_over_the_edge's_row_A": 1.94, "most_displaced_atom_of_the_slab": "Ir, by 0.03 Å", "adatom's_Bader_charge_e": 1.47, "adatom's_Hirshfeld_moment_muB": 0.0, "change_in_the_work_function_eV": -0.75, "atoms_around_the_adatom_A": "Mg 0.00 0.00 0.00; Ir 1.37 -1.08 -2.03; Ir -1.37 -1.07 -2.03; Ir 1.37 1.63 -1.63; Ir -1.37 1.63 -1.63; Ir 0.00 0.53 -3.63"}, "saddle on the terrace": {"energy_over_the_terrace_site_eV": 0.656, "nearest_neighbours_A": "1 Ir at 2.53, 1 Ir at 2.54", "distance_beyond_the_edge's_row_A": -4.02, "height_over_the_edge's_row_A": 2.19, "most_displaced_atom_of_the_slab": "Ir, by 0.04 Å", "adatom's_Bader_charge_e": 1.36, "adatom's_Hirshfeld_moment_muB": 0.0, "change_in_the_work_function_eV": -0.94, "adatom's_rough_share_of_the_motion_along_the_path": 0.99, "atoms_around_the_adatom_A": "Mg 0.00 0.00 0.00; Ir 0.00 -1.06 -2.30; Ir 0.00 1.68 -1.90; Ir -2.71 -1.03 -2.27; Ir 2.71 -1.03 -2.27; Ir -2.71 1.64 -1.88; Ir 2.71 1.64 -1.88; Ir 1.36 0.56 -3.88; Ir -1.36 0.56 -3.88"}, "site at the brink": {"energy_over_the_terrace_site_eV": 0.08, "nearest_neighbours_A": "2 Ir at 2.67, 2 Ir at 2.69", "distance_beyond_the_edge's_row_A": -1.31, "height_over_the_edge's_row_A": 1.9, "most_displaced_atom_of_the_slab": "Ir, by 0.03 Å", "adatom's_Bader_charge_e": 1.46, "adatom's_Hirshfeld_moment_muB": 0.0, "change_in_the_work_function_eV": -0.8, "atoms_around_the_adatom_A": "Mg 0.00 0.00 0.00; Ir -1.37 -1.10 -2.02; Ir 1.37 -1.10 -2.02; Ir -1.37 1.60 -1.67; Ir 1.37 1.60 -1.67; Ir 0.00 0.51 -3.63"}, "saddle of the descent by a hop": {"energy_over_the_terrace_site_eV": 1.117, "nearest_neighbours_A": "2 Ir at 2.56", "distance_beyond_the_edge's_row_A": 1.02, "height_over_the_edge's_row_A": 1.9, "most_displaced_atom_of_the_slab": "Ir, by 0.04 Å", "adatom's_Bader_charge_e": 1.26, "adatom's_Hirshfeld_moment_muB": 0.0, "change_in_the_work_function_eV": -1.03, "adatom's_rough_share_of_the_motion_along_the_path": 1.0, "atoms_around_the_adatom_A": "Mg 0.00 0.00 0.00; Ir 1.39 -0.70 -2.03; Ir -1.39 -0.70 -2.03; Ir 0.00 0.96 -3.47; Ir 1.36 -3.38 -2.39; Ir -1.36 -3.38 -2.39; Ir 0.00 -1.79 -3.99"}, "site at the step's foot": {"energy_over_the_terrace_site_eV": -0.312, "nearest_neighbours_A": "2 Ir at 2.72, 2 Ir at 2.74, 1 Ir at 2.80", "distance_beyond_the_edge's_row_A": 2.8, "height_over_the_edge's_row_A": 0.19, "most_displaced_atom_of_the_slab": "Ir, by 0.03 Å", "adatom's_Bader_charge_e": 1.53, "adatom's_Hirshfeld_moment_muB": 0.0, "change_in_the_work_function_eV": -0.46, "atoms_around_the_adatom_A": "Mg 0.00 0.00 0.00; Ir -1.38 -1.09 -2.07; Ir 1.38 -1.09 -2.07; Ir 1.36 1.58 -1.77; Ir -1.36 1.58 -1.77; Ir 0.00 -2.74 -0.58; Ir 0.00 0.53 -3.79; Ir -2.72 -2.75 -0.61; Ir 2.72 -2.75 -0.61"}, "saddle along the step's foot": {"energy_over_the_terrace_site_eV": 0.126, "nearest_neighbours_A": "1 Ir at 2.55, 1 Ir at 2.70, 2 Ir at 2.93", "distance_beyond_the_edge's_row_A": 2.59, "height_over_the_edge's_row_A": 0.45, "most_displaced_atom_of_the_slab": "Ir, by 0.12 Å", "adatom's_Bader_charge_e": 1.48, "adatom's_Hirshfeld_moment_muB": 0.0, "change_in_the_work_function_eV": -0.52, "adatom's_rough_share_of_the_motion_along_the_path": 0.99, "atoms_around_the_adatom_A": "Mg 0.00 0.00 0.00; Ir 0.00 -0.86 -2.40; Ir 0.00 1.82 -1.99; Ir 1.35 -2.46 -0.81; Ir -1.35 -2.46 -0.81; Ir 2.72 -0.82 -2.28; Ir -2.72 -0.82 -2.28; Ir 2.71 1.82 -2.00; Ir -2.71 1.82 -2.00"}}, "clean_surface": {"work_function_eV": {"r²SCAN+rVV10": 5.59, "PBEsol": 5.56, "RPBE": 5.28}}, "free_atom": {"moment_muB": {"r²SCAN+rVV10": 0.0, "PBEsol": 0.0, "RPBE": 0.0}}, "run_times": ["r²SCAN+rVV10 relaxation of a bulk metal in the DFT code (1 atoms): 12 s on 8 vCPUs (AMD EPYC).", "r²SCAN+rVV10 relaxation of a clean slab (80 atoms): 917 s on 16 vCPUs (AMD EPYC).", "search for sites and paths on the learned potential PET-MAD-S v1.6.0 (81 atoms): 262 s on 8 vCPUs (Intel Xeon).", "r²SCAN+rVV10 single points that steer the search in the DFT code, 3 runs (81 atoms): 21 to 32 s each on one H100.", "search for sites and paths on the learned potential PET-OMAD-S v1.0.0, corrected to the DFT points so far, 2 runs (81 atoms): 230 to 294 s each on 8 vCPUs (AMD EPYC, Intel Xeon).", "r²SCAN+rVV10 points that settle a minimum, and its search for lower states, in the DFT code, 3 runs (81 atoms): 60 to 80 s each on one H100.", "r²SCAN+rVV10 points that settle a saddle, and its search for lower states, in the DFT code, 3 runs (81 atoms): 61 to 107 s each on one H100.", "r²SCAN+rVV10 single point of a clean slab, with the search for lower states, in the DFT code (80 atoms): 865 s on 16 vCPUs (AMD EPYC).", "r²SCAN+rVV10 states of a free atom in the DFT code (1 atoms): 65 s on 8 vCPUs (AMD EPYC).", "r²SCAN+rVV10 single points for the adatom's vibrations in the DFT code, 6 runs (81 atoms): 28 to 58 s each on one H100.", "PBEsol relaxation of a bulk metal in the DFT code (1 atoms): 8 s on 8 vCPUs (AMD EPYC).", "PBEsol relaxation of a clean slab, 2 runs (80 atoms): 46 to 311 s each on 16 vCPUs (AMD EPYC).", "PBEsol single point of a clean slab, with the search for lower states, in the DFT code (80 atoms): 323 s on 16 vCPUs (AMD EPYC).", "PBEsol states of a free atom in the DFT code (1 atoms): 6 s on 8 vCPUs (AMD EPYC).", "PBEsol points that settle a minimum, and its search for lower states, in the DFT code, 3 runs (81 atoms): 30 to 37 s each on one H100.", "PBEsol points that settle a saddle, and its search for lower states, in the DFT code, 3 runs (81 atoms): 30 to 42 s each on one H100.", "RPBE relaxation of a bulk metal in the DFT code (1 atoms): 9 s on 8 vCPUs (AMD EPYC).", "RPBE relaxation of a clean slab, 2 runs (80 atoms): 50 to 303 s each on 16 vCPUs (AMD EPYC).", "RPBE single point of a clean slab, with the search for lower states, in the DFT code (80 atoms): 371 s on 16 vCPUs (AMD EPYC).", "RPBE states of a free atom in the DFT code (1 atoms): 7 s on 8 vCPUs (AMD EPYC).", "RPBE points that settle a minimum, and its search for lower states, in the DFT code, 3 runs (81 atoms): 32 to 59 s each on one H100.", "RPBE points that settle a saddle, and its search for lower states, in the DFT code, 3 runs (81 atoms): 32 to 89 s each on one H100."]}